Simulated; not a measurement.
{"formula": "NiIrSe6", "space_group": "P-1", "property": "a calculation that gave no result", "of": {"calculation": "a fit to the energies of spin orders", "settings": {"transition": "Néel"}}, "method": {"name": "a fit to the energies of spin orders, for the crystal as relaxed in r²SCAN", "program": "The DFT code for the ground state"}, "notes": ["The remaining notes are on the crystal's structure and ground state.", "r²SCAN can choose the wrong magnetic order, or give one to a crystal that really has none."], "caution": "The crystal's structure or ground state is in some doubt; see the notes after the results.", "structure": {"cell": {"a": 5.804, "b": 5.827, "c": 5.994, "alpha": 100.96, "beta": 111.43, "gamma": 91.23}, "sites": [["Ni", "1a", 0, 0, 0], ["Ir", "1e", 0.5, 0.5, 0], ["Se", "2i", 0.064, 0.3397, 0.8804], ["Se", "2i", 0.3201, 0.8608, 0.8783], ["Se", "2i", 0.4401, 0.3436, 0.5656]], "relaxed_in": "r²SCAN", "starting_structure": "a calculated one from the Alexandria database"}, "ground_state": {"method": "r²SCAN", "program": "dft", "energy_above_hull_meV_per_atom": 65, "magnetic_order": "antiferromagnetic"}, "notes_on_the_results": {"notes": ["The calculation in r²SCAN gave no ordering temperature. The couplings were to be fitted to the energies of collinear orders. 16 runs were made, in cells of up to 16 atoms, of which 6 are left out, for moments that changed their sizes or directions. The k-meshes have 60 to 100 points. That leaves too few to fix the couplings, so there are no values. Spins that turn over or change size with their order don't follow a Heisenberg model.", "The remaining notes are on the crystal's structure and ground state.", "The ground state's band edges weren't searched for again with spin–orbit coupling, so its gap with that may be too wide.", "In r²SCAN, a gap as narrow as this crystal's is often half the real one, or less."]}, "run_times": {"this_calculation": ["r²SCAN single point, 14 runs (16 atoms, 60 k-points, spin-polarised): 11 to 58 s each on 16 vCPUs, summing to 5.3 min.", "r²SCAN single point, 2 runs (8 atoms, 100 k-points, spin-polarised): 22 to 48 s each on 4 vCPUs (AMD EPYC).", "Together these used 89 vCPU-minutes."]}}